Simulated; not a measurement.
{"material": "Os(0001) on Ti-ended Ti₅Si₃(10−11) (Mn₅Si₃ structure)", "family": "metal films on ceramics with which they would react", "design": {"metal": "Os(0001)", "substrate": "Ti5Si3(10-11):Ti"}, "interface": "Os(0001) on Ti-ended Ti₅Si₃(10−11) (Mn₅Si₃ structure)", "metal_structure": "hcp", "model": "A clean film on a clean face, at 0 K. It is strained to a common cell with at least six of its atoms to a layer, and never to a smaller one or a multiple of that, even where the two lattices match, so it usually meets the face at many different sites. The work of adhesion is the work to part them, or twice the metal's surface energy if that is less. The contact angle follows from it by the Young–Dupré equation.", "method": "r²SCAN+rVV10 with PAW at 450 eV, in the DFT code. The learned potential PET-MAD searched for the face's reconstruction and the film's placing, and DFT relaxed the lowest that it found, with the ceramic's lower half held and the film's outer layers rigid. There is no dipole correction. Each material's crystal and surface energy, and an insulator's band edges, were calculated once beforehand, and aren't among this design's timed runs.", "check_against_measurements": {"summary": "This method failed its check. On 45 pairs that would react, changes in the work of adhesion were 1.3 J/m² from those of liquid drops, mostly read at second hand, where 0.45 was allowed and predicting none gives 0.94. Under half of the large changes had the right sign. The drops' works were divided by 0.78, for temperature. A real drop lies on the products of its reaction, while this film lies on the unreacted crystal. The angle was not scored, and the height and any barrier are unchecked.", "properties": {}}, "warnings": ["This face's ending names its highest atoms, or an ionic crystal's highest cation, which needn't make up its whole outer plane."], "work_of_adhesion_J_per_m2": 4.91, "work_to_part_J_per_m2": 4.91, "work_to_part_before_sides_relax_J_per_m2": 6.3, "work_to_part_by_PET_MAD_J_per_m2": 4.24, "given_back_as_sides_relax_J_per_m2": {"film": 0.72, "ceramic": 0.66}, "contact_angle_degrees": 70, "metal_surface_energy_J_per_m2": 3.64, "ceramic_surface_energy_mean_of_both_faces_J_per_m2": 2.6, "first_layer_above_highest_ceramic_atom_angstrom": 1.66, "first_layer_to_nearest_ceramic_atom": {"Os–Ti": {"least_angstrom": 2.36, "mean_angstrom": 2.63, "film_atoms": 19, "film_atoms_near_the_least": 12, "near_means_within_angstrom": 0.35}, "Os–Si": {"least_angstrom": 2.31, "mean_angstrom": 2.85, "film_atoms": 19, "film_atoms_near_the_least": 10, "near_means_within_angstrom": 0.35}}, "in_the_top_angstrom_of_a_cell_of_the_bare_face": "5 Ti and 2 Si", "area_angstrom2": 122.1, "film_principal_strains": [0.0552, -0.057], "angle_as_laid_between_film_shortest_in_plane_bond_and_face_shortest_repeat_degrees": 17.5, "k_mesh": [4, 2, 1], "crystals": ["Ti₅Si₃ is indexed in P63/mcm, with a = 7.432 Å, c = 5.100 Å, as DFT relaxed it. It started from the Crystallography Open Database's entry 1541130, which PET-MAD relaxed first."], "structure_relaxed_by_PET_MAD": {"cell_angstrom": [[3.064, -6.771, 0.0], [14.963, 6.771, 0.0], [0.0, 0.0, 30.327]], "elements": ["Ti", "Ti", "Ti", "Ti", "Si", "Si", "Ti", "Ti", "Ti", "Ti", "Si", "Si", "Ti", "Ti", "Si", "Si", "Ti", "Ti", "Ti", "Ti", "Si", "Si", "Ti", "Ti", "Ti", "Ti", "Si", "Si", "Ti", "Ti", "Si", "Si", "Ti", "Ti", "Ti", "Ti", "Si", "Si", "Ti", "Ti", "Ti", "Ti", "Si", "Si", "Ti", "Ti", "Si", "Si", "Ti", "Ti", "Ti", "Ti", "Si", "Si", "Ti", "Ti", "Ti", "Ti", "Si", "Si", "Ti", "Ti", "Si", "Si", "Ti", "Ti", "Ti", "Ti", "Si", "Si", "Ti", "Ti", "Ti", "Ti", "Si", "Si", "Ti", "Ti", "Si", "Si", "Ti", "Ti", "Ti", "Ti", "Si", "Si", "Ti", "Ti", "Ti", "Ti", "Si", "Si", "Ti", "Ti", "Si", "Si", "Os", "Os", "Os", "Os", "Os", "Os", "Os", "Os", "Os", "Os", "Os", "Os", "Os", "Os", "Os", "Os", "Os", "Os", "Os", "Os", "Os", "Os", "Os", "Os", "Os", "Os", "Os", "Os", "Os", "Os", "Os", "Os", "Os", "Os", "Os", "Os", "Os", "Os", "Os", "Os", "Os", "Os", "Os", "Os", "Os", "Os", "Os", "Os", "Os", "Os", "Os", "Os", "Os", "Os", "Os", "Os", "Os", "Os", "Os", "Os", "Os", "Os", "Os", "Os", "Os", "Os", "Os", "Os", "Os", "Os", "Os", "Os", "Os", "Os", "Os", "Os"], "positions_angstrom": [[11.486, 3.259, 16.303], [5.487, -2.474, 16.355], [16.478, 3.824, 16.184], [9.976, -2.23, 16.279], [14.694, -0.97, 16.562], [5.146, -0.076, 16.21], [17.257, -0.845, 16.273], [7.79, -0.367, 16.211], [8.805, 2.496, 15.746], [3.496, -4.822, 15.969], [10.445, 0.514, 16.36], [1.66, -0.378, 15.991], [12.997, 0.958, 16.017], [6.382, -5.126, 15.874], [13.956, 3.417, 15.452], [7.714, -2.921, 15.275], [12.411, -1.561, 15.041], [3.426, -1.554, 14.692], [15.546, 1.385, 15.328], [6.23, 1.86, 14.835], [10.66, 3.318, 13.96], [4.892, -3.539, 14.125], [12.326, 5.401, 14.235], [6.282, -1.155, 14.084], [15.353, 4.773, 13.804], [9.292, -1.849, 13.682], [17.317, 0.399, 13.878], [8.184, 0.6, 13.792], [10.832, 0.77, 13.84], [1.844, 0.743, 13.608], [13.44, 0.329, 13.495], [4.388, 0.476, 13.422], [8.424, 2.91, 12.784], [2.537, -3.956, 12.951], [13.091, 2.811, 13.044], [7.138, -3.862, 12.822], [11.345, -1.359, 12.316], [2.274, -1.463, 12.236], [13.912, -1.801, 12.115], [4.854, -1.834, 12.132], [15.38, 0.831, 11.881], [6.309, 0.872, 11.803], [13.426, 5.135, 11.872], [7.435, -1.55, 11.783], [9.394, 0.199, 11.538], [0.355, 0.161, 11.522], [10.787, 2.404, 11.545], [4.795, -4.386, 11.475], [15.363, 3.892, 10.842], [9.413, -2.878, 10.842], [12.389, 0.508, 10.842], [3.375, 0.508, 10.842], [16.982, 1.991, 10.234], [7.968, 1.991, 10.234], [12.412, -2.539, 10.189], [3.399, -2.539, 10.189], [12.416, 3.558, 9.853], [6.466, -3.212, 9.853], [14.334, -0.794, 9.799], [5.32, -0.794, 9.799], [13.876, 6.239, 9.484], [7.926, -0.532, 9.484], [10.522, -0.913, 9.426], [1.508, -0.913, 9.426], [14.673, 1.546, 8.8], [5.66, 1.546, 8.8], [10.206, 1.57, 8.846], [4.256, -5.201, 8.846], [14.302, 3.977, 8.15], [8.352, -2.794, 8.15], [10.954, -3.182, 8.166], [1.94, -3.182, 8.166], [12.413, -0.475, 7.784], [3.4, -0.475, 7.784], [10.524, 3.932, 7.892], [4.575, -2.839, 7.892], [15.479, -1.081, 7.456], [6.465, -1.081, 7.456], [16.929, 1.095, 7.441], [7.916, 1.095, 7.441], [12.43, 2.54, 6.953], [6.48, -4.231, 6.953], [9.557, -0.859, 6.923], [0.543, -0.859, 6.923], [14.038, 0.689, 6.247], [5.025, 0.689, 6.247], [15.476, 2.793, 6.05], [6.462, 2.793, 6.05], [9.657, 2.32, 6.084], [3.708, -4.45, 6.084], [11.524, -2.214, 5.814], [2.51, -2.214, 5.814], [10.97, 4.899, 5.5], [5.021, -1.872, 5.5], [13.635, 4.437, 5.65], [7.685, -2.334, 5.65], [9.558, -5.097, 17.379], [7.729, -3.074, 17.719], [9.12, -7.64, 18.396], [12.349, -5.065, 18.21], [10.625, -3.049, 18.443], [11.872, -7.603, 18.481], [15.162, -4.723, 18.39], [13.21, -2.484, 18.253], [11.443, -0.567, 18.225], [16.007, -2.174, 18.344], [13.964, 0.139, 18.471], [18.712, -1.802, 18.412], [16.539, 0.551, 18.191], [17.736, -4.182, 17.717], [21.338, -1.25, 17.655], [19.389, 0.709, 18.197], [20.536, -3.832, 18.376], [22.123, 1.179, 18.386], [20.159, 3.184, 18.432], [11.245, -5.96, 20.51], [9.372, -3.854, 20.544], [10.564, -8.51, 20.487], [13.95, -5.646, 20.49], [12.128, -3.51, 20.508], [10.236, -1.389, 20.527], [16.644, -5.175, 20.561], [14.752, -3.107, 20.475], [12.853, -0.979, 20.522], [17.466, -2.762, 20.489], [15.562, -0.605, 20.47], [20.161, -2.372, 20.528], [18.182, -0.201, 20.469], [16.264, 1.909, 20.529], [22.802, -1.997, 20.487], [20.883, 0.08, 20.468], [18.957, 2.249, 20.533], [8.569, -6.253, 20.547], [21.695, 2.596, 20.52], [9.802, -5.351, 22.672], [7.886, -3.212, 22.672], [9.033, -7.845, 22.672], [12.487, -4.994, 22.672], [10.571, -2.856, 22.672], [11.718, -7.489, 22.672], [15.172, -4.638, 22.672], [13.256, -2.5, 22.672], [11.34, -0.362, 22.672], [15.941, -2.143, 22.672], [14.025, -0.005, 22.672], [18.626, -1.787, 22.672], [16.71, 0.351, 22.672], [17.858, -4.282, 22.672], [21.312, -1.431, 22.672], [19.395, 0.708, 22.672], [20.543, -3.925, 22.672], [22.08, 1.064, 22.672], [20.164, 3.202, 22.672], [11.336, -5.944, 24.827], [9.42, -3.806, 24.827], [10.567, -8.439, 24.827], [14.021, -5.588, 24.827], [12.105, -3.45, 24.827], [10.188, -1.312, 24.827], [16.706, -5.232, 24.827], [14.79, -3.094, 24.827], [12.874, -0.956, 24.827], [17.475, -2.737, 24.827], [15.559, -0.599, 24.827], [20.16, -2.381, 24.827], [18.244, -0.243, 24.827], [16.328, 1.895, 24.827], [22.845, -2.025, 24.827], [20.929, 0.114, 24.827], [19.013, 2.252, 24.827], [8.651, -6.301, 24.827], [21.698, 2.608, 24.827]]}, "structure_relaxed_by_DFT": {"cell_angstrom": [[3.064, -6.771, 0.0], [14.963, 6.771, 0.0], [0.0, 0.0, 30.327]], "elements": ["Ti", "Ti", "Ti", "Ti", "Si", "Si", "Ti", "Ti", "Ti", "Ti", "Si", "Si", "Ti", "Ti", "Si", "Si", "Ti", "Ti", "Ti", "Ti", "Si", "Si", "Ti", "Ti", "Ti", "Ti", "Si", "Si", "Ti", "Ti", "Si", "Si", "Ti", "Ti", "Ti", "Ti", "Si", "Si", "Ti", "Ti", "Ti", "Ti", "Si", "Si", "Ti", "Ti", "Si", "Si", "Ti", "Ti", "Ti", "Ti", "Si", "Si", "Ti", "Ti", "Ti", "Ti", "Si", "Si", "Ti", "Ti", "Si", "Si", "Ti", "Ti", "Ti", "Ti", "Si", "Si", "Ti", "Ti", "Ti", "Ti", "Si", "Si", "Ti", "Ti", "Si", "Si", "Ti", "Ti", "Ti", "Ti", "Si", "Si", "Ti", "Ti", "Ti", "Ti", "Si", "Si", "Ti", "Ti", "Si", "Si", "Os", "Os", "Os", "Os", "Os", "Os", "Os", "Os", "Os", "Os", "Os", "Os", "Os", "Os", "Os", "Os", "Os", "Os", "Os", "Os", "Os", "Os", "Os", "Os", "Os", "Os", "Os", "Os", "Os", "Os", "Os", "Os", "Os", "Os", "Os", "Os", "Os", "Os", "Os", "Os", "Os", "Os", "Os", "Os", "Os", "Os", "Os", "Os", "Os", "Os", "Os", "Os", "Os", "Os", "Os", "Os", "Os", "Os", "Os", "Os", "Os", "Os", "Os", "Os", "Os", "Os", "Os", "Os", "Os", "Os", "Os", "Os", "Os", "Os", "Os", "Os"], "positions_angstrom": [[11.437, 3.093, 16.227], [5.486, -2.46, 16.319], [16.601, 3.869, 16.22], [9.988, -2.228, 16.237], [14.826, -1.088, 16.511], [5.088, -0.062, 16.221], [17.454, -0.796, 16.134], [7.806, -0.365, 16.164], [8.795, 2.47, 15.694], [3.565, -4.856, 15.915], [10.509, 0.458, 16.313], [1.928, -0.378, 16.181], [13.094, 0.903, 15.989], [6.436, -5.024, 15.812], [14.001, 3.416, 15.762], [7.739, -2.87, 15.268], [12.475, -1.606, 15.184], [3.414, -1.558, 14.629], [15.715, 1.379, 15.769], [6.218, 1.862, 14.8], [10.649, 3.311, 13.926], [4.886, -3.547, 14.088], [12.317, 5.411, 14.191], [6.261, -1.143, 14.069], [15.311, 4.712, 13.786], [9.294, -1.835, 13.647], [17.268, 0.454, 13.876], [8.181, 0.605, 13.766], [10.815, 0.784, 13.826], [1.805, 0.7, 13.673], [13.392, 0.284, 13.473], [4.377, 0.501, 13.405], [8.412, 2.909, 12.738], [2.534, -3.938, 12.885], [13.094, 2.827, 13.124], [7.146, -3.845, 12.808], [11.38, -1.342, 12.344], [2.248, -1.455, 12.228], [13.914, -1.8, 12.098], [4.84, -1.833, 12.125], [15.364, 0.833, 11.87], [6.305, 0.868, 11.785], [13.423, 5.124, 11.866], [7.431, -1.544, 11.78], [9.398, 0.197, 11.525], [0.336, 0.168, 11.528], [10.808, 2.408, 11.571], [4.812, -4.386, 11.507], [15.363, 3.892, 10.842], [9.413, -2.878, 10.842], [12.389, 0.508, 10.842], [3.375, 0.508, 10.842], [16.982, 1.991, 10.234], [7.968, 1.991, 10.234], [12.412, -2.539, 10.189], [3.399, -2.539, 10.189], [12.416, 3.558, 9.853], [6.466, -3.212, 9.853], [14.334, -0.794, 9.799], [5.32, -0.794, 9.799], [13.876, 6.239, 9.484], [7.926, -0.532, 9.484], [10.522, -0.913, 9.426], [1.508, -0.913, 9.426], [14.673, 1.546, 8.8], [5.66, 1.546, 8.8], [10.206, 1.57, 8.846], [4.256, -5.201, 8.846], [14.302, 3.977, 8.15], [8.352, -2.794, 8.15], [10.954, -3.182, 8.166], [1.94, -3.182, 8.166], [12.413, -0.475, 7.784], [3.4, -0.475, 7.784], [10.524, 3.932, 7.892], [4.575, -2.839, 7.892], [15.479, -1.081, 7.456], [6.465, -1.081, 7.456], [16.929, 1.095, 7.441], [7.916, 1.095, 7.441], [12.43, 2.54, 6.953], [6.48, -4.231, 6.953], [9.557, -0.859, 6.923], [0.543, -0.859, 6.923], [14.038, 0.689, 6.247], [5.025, 0.689, 6.247], [15.476, 2.793, 6.05], [6.462, 2.793, 6.05], [9.657, 2.32, 6.084], [3.708, -4.45, 6.084], [11.524, -2.214, 5.814], [2.51, -2.214, 5.814], [10.97, 4.899, 5.5], [5.021, -1.872, 5.5], [13.635, 4.437, 5.65], [7.685, -2.334, 5.65], [9.616, -5.124, 17.34], [7.847, -3.141, 17.746], [9.22, -7.68, 18.327], [12.426, -5.12, 18.145], [10.727, -3.114, 18.326], [11.966, -7.629, 18.38], [15.246, -4.84, 18.306], [13.317, -2.583, 18.205], [11.544, -0.652, 18.152], [16.126, -2.353, 18.146], [14.044, 0.006, 18.385], [18.709, -1.81, 18.306], [16.732, 0.294, 18.231], [17.918, -4.33, 18.114], [21.456, -1.492, 18.044], [19.454, 0.712, 18.224], [20.651, -4.031, 18.256], [22.175, 1.081, 18.275], [20.258, 3.131, 18.35], [11.327, -6.044, 20.432], [9.472, -3.923, 20.455], [10.656, -8.588, 20.37], [14.05, -5.728, 20.417], [12.192, -3.591, 20.424], [10.307, -1.458, 20.434], [16.745, -5.284, 20.462], [14.861, -3.214, 20.392], [12.938, -1.07, 20.438], [17.543, -2.824, 20.399], [15.625, -0.718, 20.406], [20.256, -2.472, 20.39], [18.27, -0.29, 20.419], [16.36, 1.804, 20.418], [22.897, -2.061, 20.389], [20.974, 0.015, 20.368], [19.044, 2.2, 20.455], [8.648, -6.298, 20.459], [21.799, 2.509, 20.421], [9.888, -5.435, 22.549], [7.971, -3.296, 22.549], [9.119, -7.929, 22.549], [12.573, -5.078, 22.549], [10.657, -2.94, 22.549], [11.804, -7.573, 22.549], [15.258, -4.722, 22.549], [13.342, -2.584, 22.549], [11.425, -0.446, 22.549], [16.027, -2.227, 22.549], [14.11, -0.089, 22.549], [18.712, -1.871, 22.549], [16.796, 0.267, 22.549], [17.943, -4.366, 22.549], [21.397, -1.515, 22.549], [19.481, 0.623, 22.549], [20.628, -4.009, 22.549], [22.166, 0.98, 22.549], [20.25, 3.118, 22.549], [11.422, -6.029, 24.704], [9.505, -3.89, 24.704], [10.653, -8.523, 24.704], [14.107, -5.672, 24.704], [12.19, -3.534, 24.704], [10.274, -1.396, 24.704], [16.792, -5.316, 24.704], [14.876, -3.178, 24.704], [12.959, -1.04, 24.704], [17.561, -2.821, 24.704], [15.644, -0.683, 24.704], [20.246, -2.465, 24.704], [18.33, -0.327, 24.704], [16.413, 1.811, 24.704], [22.931, -2.109, 24.704], [21.015, 0.03, 24.704], [19.098, 2.168, 24.704], [8.736, -6.385, 24.704], [21.784, 2.524, 24.704]]}, "notes_on_the_results": {"warnings": ["By PET-MAD's energies of known phases, these two would react, by 0.35 eV an atom. This is their contact before any new phase has grown."]}, "run_times": ["search of a film's placings with PET-MAD (172 atoms): 110 s on 16 vCPUs (Intel Xeon).", "r²SCAN+rVV10 relaxation of a slab, 5 runs (76 to 172 atoms): 65 to 5,354 s each on 16 vCPUs (AMD EPYC, Intel Xeon)."]}